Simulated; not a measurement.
{"formula": "Nb2VZn", "space_group": "P4/mmm", "property": "Bader charges", "method": {"name": "r²SCAN, with Bader's analysis of the density", "program": "our DFT code", "known_error": "In our tests on over 100 crystals, our DFT code's and VASP's mean charges of an element differed by 0.01 e in the median, and by about 0.3 e at most, in perchlorates, where our DFT code's match a calculation with all the electrons."}, "notes": ["A Bader charge is not an oxidation state: in a salt it's usually smaller, and in an alloy it also counts how the atoms share the space.", "Our own script averages the atoms' charges, and gives any maximum of the density on a bond between two like atoms of a non-metal or metalloid to those atoms.", "Electrons between the atoms, as in an electride, count as an atom's unless the density has a maximum there."], "structure": {"cell": {"a": 3.25, "c": 5.997}, "sites": [["Nb", "2g", 0, 0, 0.242], ["V", "1c", 0.5, 0.5, 0], ["Zn", "1d", 0.5, 0.5, 0.5]], "relaxed_in": "r²SCAN", "starting_structure": "a calculated one from the Alexandria database"}, "values": {"mean_charges_e": {"Nb": 0.26, "V": 0.22, "Zn": -0.74}, "mean_basin_volumes_Å3": {"Nb": 17.2, "V": 12.8, "Zn": 16.0}}, "ground_state": {"method": "r²SCAN", "program": "our DFT code", "energy_above_hull_meV_per_atom": 92, "magnetic_order": "none"}, "run_times": {"this_property": ["Our DFT code, r²SCAN single point with Bader charges (4 atoms, 3,200 k-points): 38 s on 4 vCPUs (Intel Xeon)."]}}